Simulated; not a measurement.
{"formula": "MgFeCr4O8", "space_group": "Cm", "property": "phonon spectrum", "method": {"name": "harmonic phonons by finite displacements in r²SCAN+U", "program": "The DFT code for the forces and phonopy 4.13 for the interpolation, with our own scripts for the force constants and sums", "known_error": "In our tests of r²SCAN on magnetic insulators, mostly with a U, the highest optical frequency at Γ, without any longitudinal shift, was typically 1% from the measured one and at worst 35% (17 crystals), and the entropy, which lacks the spins' part, up to 22% too low (4)."}, "notes": ["The force constants are from frozen waves at 6 distinct wavevectors, on a superlattice that is at least 11 Å across.", "The LO–TO splitting is from Born charges and ε∞ found by perturbation theory with PBEsol+U, on the crystal as relaxed in PBEsol+U, with a U of 2.8 eV on Cr and 3.5 eV on Fe, so the longitudinal modes and the highest frequency are less sure than the rest.", "The optical frequencies at Γ are without the shift of the longitudinal modes.", "The sums over the modes are given whether or not the crystal survives to each temperature, and leave out anharmonicity, thermal expansion and the spins' part.", "The forces are those of its calculated ferrimagnetic order at 0 K.", "An instability between the calculated wavevectors could be missed, as could a weak one to a uniform strain.", "The Debye temperature is that of a Debye spectrum with the same mean frequency, and can lie far from the usual one, which rests on the sound waves.", "The dispersion's lines are in the reciprocal axes of the conventional cell, and run from Γ up to the wave that doubles the primitive cell. A point with * is interpolated, which is least sure for the lowest branches, and can make a real mode imaginary. At ζ = 0 the longitudinal modes have their shift for that direction.", "Wavevectors q are in the reciprocal axes of the conventional cell.", "The remaining notes are on the crystal's structure and ground state.", "In our tests on oxides, the gap in r²SCAN with a U missed measured ones by 0.5 eV on average, and was about as often too wide as too narrow.", "r²SCAN+U can choose the wrong magnetic order, or give one to a crystal that really has none.", "With a U, an order of the d orbitals can distort a crystal far more than it really does."], "caution": "Some of these results are doubtful; see the notes after them.", "values": {"has_imaginary_modes": false, "highest_frequency_cm-1": 698, "optical_frequencies_at_gamma_cm-1": [154, 157, 203, 204, 207, 208, 270, 270, 275, 312, 315, 393, 396, 405, 422, 422, 423, 444, 445, 446, 448, 452, 463, 464, 465, 473, 481, 482, 508, 509, 531, 592, 598, 601, 604, 609, 614, 635, 683], "highest_longitudinal_frequency_at_gamma_cm-1": 698, "frequencies_at_zone_boundary_cm-1": {"q = (1, 0, 1/2)": [95, 108, 136, 146, 177, 189, 220, 237, 246, 265, 266, 279, 310, 313, 318, 389, 391, 417, 426, 430, 447, 450, 450, 451, 452, 459, 469, 470, 478, 483, 534, 536, 544, 563, 580, 590, 598, 599, 625, 631, 682, 690], "q = (0, 0, 1/2)": [96, 108, 141, 149, 174, 189, 214, 229, 251, 272, 275, 299, 303, 308, 318, 377, 382, 421, 426, 428, 432, 448, 449, 454, 457, 460, 465, 467, 478, 481, 537, 537, 542, 562, 581, 588, 596, 599, 625, 635, 682, 696], "q = (1/2, 1/2, 0)": [97, 108, 137, 149, 176, 190, 216, 227, 251, 271, 280, 300, 302, 309, 316, 378, 380, 420, 424, 427, 433, 448, 450, 453, 457, 460, 464, 470, 476, 483, 532, 538, 545, 561, 576, 591, 595, 600, 625, 637, 682, 697], "q = (1, 0, 0)": [107, 111, 155, 157, 206, 208, 210, 254, 259, 265, 266, 287, 287, 324, 346, 346, 355, 398, 426, 427, 441, 446, 454, 456, 457, 462, 464, 469, 475, 475, 552, 554, 567, 573, 576, 577, 591, 597, 636, 646, 660, 664], "q = (1/2, 1/2, 1/2)": [111, 142, 155, 159, 163, 210, 225, 248, 259, 262, 267, 285, 286, 319, 348, 354, 358, 396, 424, 430, 444, 446, 446, 451, 456, 459, 467, 474, 475, 478, 550, 553, 572, 574, 576, 578, 594, 601, 634, 647, 653, 659]}, "dispersion_cm-1": {"(ζ, 0, 0)": {"ζ = 0": [0, 0, 0, 154, 157, 203, 204, 207, 210, 270, 270, 275, 312, 315, 393, 395, 410, 422, 422, 423, 445, 445, 447, 449, 452, 463, 464, 473, 481, 482, 508, 509, 531, 551, 593, 598, 603, 605, 609, 635, 683, 698], "ζ = 1/2*": [81, 84, 145, 148, 150, 206, 212, 212, 226, 263, 270, 276, 300, 338, 369, 370, 385, 427, 428, 429, 435, 447, 450, 451, 455, 456, 465, 470, 470, 477, 525, 526, 553, 557, 587, 592, 599, 604, 621, 635, 677, 686], "ζ = 1": [107, 111, 155, 157, 206, 208, 210, 254, 259, 265, 266, 287, 287, 324, 346, 346, 355, 398, 426, 427, 441, 446, 454, 456, 457, 462, 464, 469, 475, 475, 552, 554, 567, 573, 576, 577, 591, 597, 636, 646, 660, 664]}, "(0, ζ, 0)": {"ζ = 0": [0, 0, 0, 157, 171, 203, 204, 207, 207, 270, 271, 275, 312, 315, 393, 405, 408, 422, 422, 423, 444, 445, 447, 449, 452, 463, 465, 473, 480, 482, 508, 508, 531, 552, 592, 601, 603, 604, 614, 635, 683, 691], "ζ = 1/2*": [92, 117, 147, 163, 178, 198, 212, 227, 239, 250, 259, 289, 319, 322, 353, 361, 374, 408, 414, 433, 436, 448, 451, 454, 458, 464, 465, 469, 473, 480, 537, 540, 553, 566, 572, 585, 596, 599, 635, 640, 674, 688], "ζ = 1": [107, 111, 155, 157, 206, 208, 210, 254, 259, 265, 266, 287, 287, 324, 346, 346, 355, 398, 426, 427, 441, 446, 454, 456, 457, 462, 464, 469, 475, 475, 552, 554, 567, 573, 576, 577, 591, 597, 636, 646, 660, 664]}, "(0, 0, ζ)": {"ζ = 0": [0, 0, 0, 154, 168, 203, 204, 207, 208, 270, 271, 275, 312, 315, 395, 396, 411, 422, 422, 423, 445, 446, 447, 449, 452, 464, 465, 473, 481, 482, 507, 509, 531, 550, 598, 598, 602, 605, 609, 635, 682, 693], "ζ = 1/4*": [62, 66, 137, 150, 170, 196, 197, 216, 224, 260, 261, 285, 317, 320, 377, 380, 387, 422, 428, 428, 446, 447, 447, 450, 454, 460, 463, 469, 475, 475, 520, 523, 540, 557, 591, 594, 601, 604, 621, 632, 681, 695], "ζ = 1/2": [96, 108, 141, 149, 174, 189, 214, 229, 251, 272, 275, 299, 303, 308, 318, 377, 382, 421, 426, 428, 432, 448, 449, 454, 457, 460, 465, 467, 478, 481, 537, 537, 542, 562, 581, 588, 596, 599, 625, 635, 682, 696]}}, "density_of_states": {"bin_width_cm-1": 40, "percent_of_modes": [0, 1, 3, 5, 4, 7, 6, 5, 5, 5, 8, 22, 1, 7, 11, 5, 4, 2]}, "mean_frequency_cm-1": 408, "mean_frequency_by_element_cm-1": {"Mg": 345, "Fe": 192, "Cr": 323, "O": 485}, "debye_temperature_of_the_mean_frequency_K": 782, "widest_gap_cm-1": 24, "branch_groups": [{"branches": 30, "range_cm-1": [0, 483], "kinetic_energy_percent": {"O": 45, "Cr": 36}}, {"branches": 12, "range_cm-1": [507, 698], "kinetic_energy_percent": {"O": 87}}], "zero_point_energy_meV_per_atom": 75.9, "vibrational_free_energy_meV_per_atom": {"50 K": 76, "100 K": 75, "200 K": 70, "298 K": 58, "600 K": -13, "1000 K": -161}, "vibrational_entropy_J_per_K_mol_atoms": {"50 K": 0.5, "100 K": 2.4, "200 K": 8.5, "298 K": 14.7, "600 K": 29.2, "1000 K": 41.3}, "isochoric_heat_capacity_J_per_K_mol_atoms": {"50 K": 1.3, "100 K": 5.0, "200 K": 13.1, "298 K": 17.9, "600 K": 22.8, "1000 K": 24.1}, "isochoric_specific_heat_at_298_K_J_per_g_K": 0.604, "mean_on_site_force_constant_N_per_m": {"Mg": 192, "Fe": 156, "Cr": 376, "O": 238}, "rms_displacement_along_one_axis_at_298_K_Å": {"Mg": 0.069, "Fe": 0.079, "Cr": 0.058, "O": 0.068}, "rms_displacement_along_one_axis_at_0_K_Å": {"Mg": 0.048, "Fe": 0.044, "Cr": 0.036, "O": 0.05}, "rms_displacement_by_axis_at_298_K_Å": {"Mg": {"a": 0.068, "b": 0.07, "c": 0.069}, "Fe": {"a": 0.071, "b": 0.087, "c": 0.083}, "Cr": {"a": 0.058, "b": 0.058, "c": 0.058}, "O": {"a": 0.067, "b": 0.069, "c": 0.068}}}, "structure": {"cell": {"a": 10.237, "b": 5.92, "c": 5.873, "beta": 124.46}, "sites": [["Mg", "2a", 0, 0, 0], ["Fe", "2a", 0.2491, 0, 0.7506], ["Cr", "2a", 0.6253, 0, 0.3752], ["Cr", "2a", 0.6247, 0, 0.8755], ["Cr", "4b", 0.3741, 0.2502, 0.3749], ["O", "2a", 0.3888, 0, 0.1626], ["O", "2a", 0.3892, 0, 0.616], ["O", "2a", 0.8613, 0, 0.1341], ["O", "2a", 0.8624, 0, 0.5922], ["O", "4b", 0.1098, 0.2729, 0.611], ["O", "4b", 0.137, 0.2706, 0.1373]], "relaxed_in": "r²SCAN+U (U = 2.5 eV on Fe and 1 eV on Cr)", "starting_structure": "a calculated one from the Materials Project"}, "ground_state": {"method": "r²SCAN+U", "program": "dft", "energy_above_hull_meV_per_atom": 2, "magnetic_order": "ferrimagnetic", "kind_of_order_is_decided_in_this_method": false}, "notes_on_the_results": {"notes": ["The zone's boundary is listed only where a wave doubles the cell. The softest mode there has 42% of its kinetic energy on Cr, 33% on Fe and 24% on O, and moves the atoms mostly along b. Fe moves furthest.", "Its d or f orbitals are ordered, and how its modes split depends on which of their states the search found.", "The remaining notes are on the crystal's structure and ground state.", "The crystal's structure is within 0.1 Å of space group F-43m.", "The crystal's relaxation began in space group F-43m with 14 atoms in the primitive cell, and didn't keep that symmetry.", "The magnetic order is undecided, since the lowest states are too close to rank with confidence.", "The gap depends on the order: in r²SCAN+U and on the same k-points, another state, with opposed spins and no net moment, has a gap that is 0.25 eV wider.", "The magnetic order is in doubt, since the runs that ranked the orders may have filled the orbitals differently."]}, "run_times": {"this_property": ["r²SCAN+U single point, 210 runs (spin-polarised): from 18 s (14 atoms, 192 k-points) to 1.8 min (28 atoms, 96 k-points) on 16 vCPUs, summing to 3.6 h.", "PBEsol+U single point, 4 runs (14 atoms, spin-polarised): from 8 s (48 k-points, light settings) to 29 s (4×4×4 k-mesh) on 4 vCPUs, summing to 79 s.", "PBEsol+U search for the lowest filling of the orbitals, 2 runs (14 atoms, 16 k-points, spin-polarised, light settings): 4 to 58 s each on 4 vCPUs.", "PBEsol+U relaxation (14 atoms, 4×4×4 k-mesh, spin-polarised, 6 steps): 30 s on 4 vCPUs (Intel Xeon 6975P-C).", "PBEsol+U relaxation (14 atoms, 294 k-points, spin-polarised, 2 steps): 19 s on 16 vCPUs (AMD EPYC).", "PBEsol+U single point with band energies, 3 runs (14 atoms, 294 k-points, spin-polarised): from 43 s (bands at 15 k-points) to 61 s (bands at 136 k-points) on 4 vCPUs, summing to 2.7 min.", "PBEsol+U DFPT permittivity and Born charges with their ground state (14 atoms, 5×5×5 k-mesh, spin-polarised): 25 min on 4 vCPUs (Intel Xeon Platinum 8259CL).", "phonopy, phonon spectrum and thermal properties from given force constants (14 atoms): 5 s on 4 vCPUs (AMD EPYC).", "phonopy, phonon density of states from given force constants (14 atoms): 3 s on 4 vCPUs (AMD EPYC).", "phonopy, phonon dispersion from given force constants (14 atoms): 2 s on 4 vCPUs (AMD EPYC).", "Together these used 60 vCPU-hours."]}}